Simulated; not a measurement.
{"formula": "Y6Ru2In", "space_group": "Immm", "property": "orbital make-up of the electronic states", "method": {"name": "r²SCAN, with Löwdin's projections of the states", "program": "our DFT code", "known_error": "In our tests on 61 crystals, our DFT code and VASP agreed within 0.05 eV on a centre and 1 point on a share nine times in ten, but another choice of orbitals often changes a share by 10 to 60% of itself, and typically moves a centre by 0.1 eV, or by 0.3 for an early metal's d and 0.7 for a metal's p."}, "notes": ["Our DFT code projects the states on free atoms' orbitals, made orthogonal by Löwdin's method, and our own script averages over energy, so counts and shares are approximate.", "A shell's centre is the mean energy of the middle 80% of its filled states, over all its element's atoms, and its marks are the means around their 10% and 90% points. Its count includes its share of the bonds, so a formally empty shell has one too.", "Energies are from the Fermi level, and states are counted down to −12 eV, or −17 for Y 4d, In 5s and In 5p. A shell may have gaps between its marks, so its centre is a mean and needn't be a level. Weight in a distant band can pull a mark far out, and the centre too.", "Densities of states are of both spins, and are converged to about 5%, except beside narrow peaks and in dips. Those at the Fermi level are averaged over about 0.1 eV, so beside a steep edge they take in its tail.", "The rest of the states lies in shells that aren't named, such as most elements' outer s, or in no orbital, as between the atoms. Most metals' empty p shells aren't projected on, so their neighbours' counts and shares take in part of that weight.", "The d shell of Y is wide enough to take in part of the neighbours' states, so its weight in the filled states and at the Fermi level can be too high.", "These states are calculated without spin–orbit coupling, which would split In 5p."], "structure": {"cell": {"a": 9.413, "b": 9.631, "c": 10.406}, "sites": [["Y", "8l", 0, 0.2964, 0.2395], ["Y", "8m", 0.185, 0, 0.1717], ["Y", "8n", 0.2855, 0.3168, 0], ["Ru", "4g", 0, 0.1743, 0], ["Ru", "4i", 0, 0, 0.3768], ["In", "2b", 0, 0.5, 0.5], ["In", "2d", 0.5, 0, 0.5]], "relaxed_in": "r²SCAN", "starting_structure": "a calculated one from the Alexandria database"}, "values": {"filled_shells": {"Y 4d": {"electrons_per_atom": 1.9, "centre_eV": -1.57, "lower_mark_eV": -3.2, "upper_mark_eV": -0.3}, "Ru 4d": {"electrons_per_atom": 7.6, "centre_eV": -1.98, "lower_mark_eV": -2.9, "upper_mark_eV": -0.8}, "In 5s": {"electrons_per_atom": 1.2, "centre_eV": -5.73, "lower_mark_eV": -6.4, "upper_mark_eV": -3.1}, "In 5p": {"electrons_per_atom": 2.6, "centre_eV": -1.7, "lower_mark_eV": -3.3, "upper_mark_eV": -0.5}}, "states_at_the_fermi_level_per_eV_per_atom": 0.86, "mean_states_per_eV_per_atom_in_ranges_from_the_fermi_level": {"−1.5 to 0 eV": 0.92, "−0.3 to 0 eV": 0.84, "0 to 0.3 eV": 0.87, "0 to 1.5 eV": 1.01}, "shares_at_the_fermi_level_percent": {"Y 4d": 67, "Ru 4d": 14, "In 5p": 5, "the rest": 14}, "states_at_the_fermi_level_per_eV_per_atom_of_its_element": {"Y 4d": 0.86, "Ru 4d": 0.53, "In 5s": 0.037, "In 5p": 0.39}}, "ground_state": {"method": "r²SCAN", "program": "our DFT code", "energy_above_hull_meV_per_atom": 4, "magnetic_order": "none"}, "notes_on_the_results": {"notes": ["Within 1.5 eV of the Fermi level the density of states, per eV and atom and averaged over about 0.1 eV, is highest (1.80) at +1.40 eV. Within 1.5 eV of the Fermi level it is lowest (0.54) at +0.60 eV."]}, "run_times": {"this_property": ["Our DFT code, r²SCAN single point with density of states (18 atoms, 6×6×6 k-mesh, 10×10×10 k-mesh for the density of states): 83 s on 16 vCPUs (AMD EPYC)."]}}